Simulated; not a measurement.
{"formula": "YNiHf2N4", "space_group": "Cmcm", "property": "plasma frequency and Fermi velocity", "method": {"name": "r²SCAN", "program": "The DFT code and BoltzTraP2 26.3.1", "known_error": "In our tests on 28 metals, its plasma frequencies missed the measured ones by 13% in the median and were mostly too high, most of all in the magnets Fe and FeSn, at 1.7 and 2.6 times the measured."}, "notes": ["BoltzTraP2 interpolated the bands from 513 irreducible k-points. The sums over the Fermi surface are at 300 K, without spin–orbit coupling. The plasma frequency is Drude's, unscreened. All electrons are taken to have one mean free path λ, which isn't calculated. Correlations that make electrons heavier are left out.", "These are the figures of the magnetic order that is given, and can change much with that order.", "The remaining notes are on the crystal's structure and ground state.", "r²SCAN can give a metal moments that are too large, or that the real one lacks, and can choose the wrong order."], "caution": "The crystal's structure or ground state is in some doubt; see the notes after the results.", "values": {"plasma_frequency_eV": 1.91, "rms_fermi_velocity_1e5_m_per_s": 2.77, "resistivity_times_mean_free_path_1e-16_ohm_m2": 39.7, "lowest_plasma_frequency_eV": 0.99, "highest_plasma_frequency_eV": 2.76, "resistivity_times_mean_free_path_along_best_axis_1e-16_ohm_m2": 20.7, "resistivity_times_mean_free_path_along_worst_axis_1e-16_ohm_m2": 109}, "structure": {"cell": {"a": 3.199, "b": 10.774, "c": 10.994}, "sites": [["Y", "4c", 0, 0.1095, 0.25], ["Ni", "4c", 0, 0.8464, 0.25], ["Hf", "8f", 0, 0.3678, 0.0567], ["N", "4a", 0, 0, 0], ["N", "4c", 0, 0.4521, 0.25], ["N", "8f", 0, 0.2685, 0.6125]], "relaxed_in": "r²SCAN", "starting_structure": "a calculated one from the Alexandria database"}, "ground_state": {"method": "r²SCAN", "program": "dft", "energy_above_hull_meV_per_atom": 54, "magnetic_order": "antiferromagnetic", "kind_of_order_is_decided_in_this_method": false}, "notes_on_the_results": {"notes": ["The plasma frequency is 2.76 eV along a, 1.52 along c and 0.99 along b, with a root mean square of 1.91. On their own k-mesh, these sums have 0.21 states per eV and atom at the Fermi level.", "The resistivity times λ is 20.7 × 10⁻¹⁶ Ω m² along a, 55.5 along c and 109 along b, with a harmonic mean of 39.7.", "The remaining notes are on the crystal's structure and ground state.", "The magnetic order is undecided, since the lowest states are too close to rank with confidence."]}, "run_times": {"this_property": ["r²SCAN single point with band energies, 5 runs (16 atoms, 450 k-points, spin-polarised): from 45 s (bands at 96 k-points) to 5.2 min (bands at 320 k-points) on 16 vCPUs, summing to 11 min.", "BoltzTraP2, band interpolation and Boltzmann transport, 3 runs (16 atoms, 8 bands): from 3 s (96 irreducible k-points) to 4 s (513 irreducible k-points) on 4 vCPUs (Intel Xeon), summing to 10 s.", "Together these used 2.8 vCPU-hours."]}}